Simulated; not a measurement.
{"formula": "BaMnSe2", "space_group": "P2_1/c", "property": "Bader charges", "method": {"name": "r²SCAN+rVV10, with Bader's analysis of the density", "program": "our DFT code", "known_error": "In our tests on over 100 crystals, our DFT code's and VASP's mean charges of an element differed by 0.01 e in the median, and by about 0.3 e at most, in perchlorates, where our DFT code's match a calculation with all the electrons."}, "notes": ["A Bader charge is not an oxidation state: in a salt it's usually smaller, and in an alloy it also counts how the atoms share the space.", "Our own script averages the atoms' charges, and gives any maximum of the density on a bond between two like atoms of a non-metal or metalloid to those atoms.", "The remaining notes are on the crystal's structure and ground state.", "Without a U, the gap in r²SCAN+rVV10 of a compound with moments on an open d shell can be several times too narrow.", "r²SCAN+rVV10 can choose the wrong magnetic order, or give one to a crystal that really has none."], "structure": {"cell": {"a": 7.527, "b": 8.22, "c": 7.559, "beta": 98.24}, "sites": [["Ba", "4e", 0.1866, 0.0783, 0.3025], ["Mn", "4e", 0.338, 0.674, 0.2777], ["Se", "4e", 0.125, 0.7287, 0.5037], ["Se", "4e", 0.4177, 0.1122, 0.7152]], "relaxed_in": "r²SCAN+rVV10", "starting_structure": "a calculated one from the Alexandria database"}, "values": {"mean_charges_e": {"Ba": 1.45, "Mn": 1.08, "Se": -1.27}, "mean_basin_volumes_Å3": {"Ba": 27.6, "Mn": 14.8, "Se": 36.7}}, "ground_state": {"method": "r²SCAN+rVV10", "program": "our DFT code", "energy_above_hull_meV_per_atom": 41, "magnetic_order": "antiferromagnetic"}, "run_times": {"this_property": ["Our DFT code, r²SCAN+rVV10 single point with Bader charges (16 atoms, 90 k-points, spin-polarised): 80 s on 16 vCPUs (AMD EPYC)."]}}